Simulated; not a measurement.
{"formula": "LaBiOS2", "space_group": "P4/nmm", "property": "Seebeck coefficient against doping and temperature", "of": {"carriers": "holes"}, "method": {"name": "Boltzmann equation at a constant relaxation time, on r²SCAN's bands with spin–orbit coupling and without rVV10", "program": "The DFT code and BoltzTraP2 26.3.1", "known_error": "In our tests on 18 doped crystals with gaps under 1 eV in r²SCAN, it missed 76 measured coefficients by 24 μV/K in the median, and nine in ten by under 100. Our checks add no k-points between the lines that a note describes, so a value can occasionally be off by several times what they show, above all where many bands cross near an edge, as in a supercell."}, "notes": ["The undoped values hang on the gap, and the coefficient above all on the assumption that electrons and holes have the same relaxation time. At 300 K they hold only for a perfect crystal, since a real one's defects can outnumber so few carriers.", "Each mass is that of one parabolic band with as many holes and the same conductivity or Seebeck coefficient. Those are of the holes alone, and count the undoped crystal's own among them.", "While one sign of carrier conducts, the coefficient depends on how the relaxation time changes with energy, and not on its length. The second set of values has scattering in proportion to the density of states, which in doped crystals missed measurements by more, nearly always falling short, and sometimes had the wrong sign.", "The highest power factor is sought among the dopings of 10¹⁷ to 10²¹ per cm³ that give the coefficient the carriers' own sign, and leave the Fermi level within 0.5 eV of the gap.", "Doping only moves the Fermi level in the static crystal's bands, which is crude at 10²¹ per cm³. Phonon drag and polarons are left out, and whether the crystal can be so doped or so heated isn't calculated.", "The remaining notes are on the crystal's structure and ground state.", "The ground state's two gaps alone don't show whether spin–orbit coupling has inverted the bands.", "Without spin–orbit coupling, the gap in r²SCAN+rVV10 of a compound of Pb, Bi or Po can be far wider than the real one, as it is in PbTe and Bi₂Te₃.", "With spin–orbit coupling a gap in r²SCAN+rVV10 is usually too narrow, unless the bands are inverted, so it needn't be nearer the real one than the gap without."], "caution": "Some of these results are doubtful; see the notes after them.", "structure": {"origin_choice": 2, "cell": {"a": 4.031, "c": 13.976}, "sites": [["La", "2c", 0.25, 0.25, 0.0895], ["Bi", "2c", 0.25, 0.25, 0.6303], ["O", "2a", 0.75, 0.25, 0], ["S", "2c", 0.25, 0.25, 0.3902], ["S", "2c", 0.25, 0.25, 0.8084]], "relaxed_in": "r²SCAN+rVV10", "starting_structure": "a calculated one from the Materials Project"}, "values": {"net_doping_per_cm3": [1e+18, 1e+19, 1e+20, 1e+21], "seebeck_coefficient_microvolt_per_K": {"300 K": [500, 302, 107, 31], "600 K": [176, 356, 172, 65], "900 K": [-101, 130, 226, 101]}, "seebeck_coefficient_with_scattering_by_density_of_states_microvolt_per_K": {"300 K": [494, 297, 108, -55], "600 K": [54, 332, 146, -47], "900 K": [-190, 11, 171, -10]}, "seebeck_coefficient_by_axis_microvolt_per_K": {"a": {"300 K": [500, 302, 107, 30], "600 K": [175, 356, 172, 63], "900 K": [-103, 128, 224, 98]}, "c": {"300 K": [459, 263, 101, 123], "600 K": [569, 432, 278, 217], "900 K": [596, 572, 420, null]}}, "conductivity_over_relaxation_time_1e18_per_ohm_m_s": {"300 K": [0.098, 0.97, 8.5, 40], "600 K": [0.16, 0.8, 7.3, 37], "900 K": [1.1, 1.1, 5.7, 33]}, "conductivity_over_relaxation_time_by_axis_1e18_per_ohm_m_s": {"a": {"300 K": [0.15, 1.4, 13, 59], "600 K": [0.24, 1.2, 11, 55], "900 K": [1.6, 1.7, 8.5, 48]}, "c": {"300 K": [0.0011, 0.01, 0.067, 1.4], "600 K": [0.0012, 0.0084, 0.081, 1.7], "900 K": [0.008, 0.015, 0.13, null]}}, "undoped_seebeck_coefficient_microvolt_per_K": {"300 K": -201, "600 K": -135, "900 K": -128}, "undoped_seebeck_coefficient_with_scattering_by_density_of_states_microvolt_per_K": {"300 K": -383, "600 K": -241, "900 K": -208}, "undoped_seebeck_coefficient_by_axis_microvolt_per_K": {"a": {"300 K": -203, "600 K": -136, "900 K": -129}, "c": {"300 K": 730, "600 K": 548, "900 K": 596}}, "undoped_conductivity_over_relaxation_time_1e18_per_ohm_m_s": {"300 K": 0.00065, "600 K": 0.15, "900 K": 1.1}, "undoped_conductivity_over_relaxation_time_by_axis_1e18_per_ohm_m_s": {"a": {"300 K": 0.00098, "600 K": 0.23, "900 K": 1.7}, "c": {"300 K": 3.2e-06, "600 K": 0.00065, "900 K": 0.0074}}, "undoped_carriers_of_each_sign_per_cm3": {"300 K": 2600000000000000.0, "600 K": 7e+17, "900 K": 5.9e+18}, "fermi_level_below_the_valence_band_top_eV": {"300 K": [-0.1, -0.03, 0.05, 0.29], "600 K": [-0.22, -0.12, 0.02, 0.26], "900 K": [-0.26, -0.21, -0.04, 0.22]}, "conductivity_mass_in_electron_masses": {"300 K": [0.29, 0.29, 0.33, 0.71], "600 K": [0.35, 0.36, 0.39, 0.76], "900 K": [0.46, 0.46, 0.5, 0.86]}, "seebeck_mass_in_electron_masses": {"300 K": [1.1, 1.0, 0.84, 1.0], "600 K": [0.86, 0.86, 0.81, 1.1], "900 K": [0.9, 0.9, 0.91, 1.2]}, "highest_power_factor_over_relaxation_time_1e10_W_per_m_K2_s": {"300 K": 12, "600 K": 22, "900 K": 34}, "doping_at_that_power_factor_per_cm3": {"300 K": 4e+19, "600 K": 1e+20, "900 K": 3e+20}, "seebeck_coefficient_at_that_power_factor_microvolt_per_K": {"300 K": 180, "600 K": 175, "900 K": 152}, "gap_of_these_bands_eV": 0.49}, "ground_state": {"method": "r²SCAN+rVV10", "program": "dft", "energy_above_hull_meV_per_atom": 0, "magnetic_order": "none"}, "notes_on_the_results": {"notes": ["The undoped crystal's own electrons and holes change the coefficient by 10 μV/K or more up to 10¹⁸ per cm³ at 600 K and up to 10¹⁹ at 900 K, and the second set's often at heavier doping and lower temperature too. Those values, of which some even have their sign reversed, hang on the gap, and on giving electrons and holes the same relaxation time. r²SCAN usually makes a gap too narrow. HSE06 gives these bands a gap of 0.68 eV.", "The bands have a gap of 0.49 eV, against a gap of 1.04 eV without spin–orbit coupling. r²SCAN puts empty f bands too low and filled ones too high, so these results would be unreliable if the narrow f bands of La lay near a band edge, which this calculation doesn't tell.", "The sums count the calculated bands' states within 1.2 eV of the band edges, with BoltzTraP2's limit on the Fermi function's argument (fd._FD_XMAX) set to 60. For the second set, our script finds the mean squared velocity at each energy in bins of 0.005 meV, on up to eight randomly shifted k-meshes.", "BoltzTraP2 interpolated the bands from 351 k-points that symmetry leaves distinct, and misses further points near the edges by about 1 meV. The crystal's lattice planes lie up to 14.0 Å apart, so each k-point near a band edge was put on a line of 12 across the zone, at right angles to those planes. As a check, the sums were repeated with lines of half as many, and with a Fourier series that is smoother from one line to the next, each time with other random shifts. That changes the given tables of Seebeck coefficients and conductivities by 4% or less, with a coefficient's size taken as at least 86 μV/K and at most 500. Any that it changes by over 5%, or doesn't give, is null, as is an axis's coefficient wherever its conductivity is. So is any mass or power factor that rests on one, or itself changes by over 10%, or whose best doping isn't settled.", "The values without an axis are for grains of all orientations side by side. It can conduct under 5% as well along c as it does at best, so the coefficient there is of little use, and a few carriers of the other sign can set it.", "The remaining notes are on the crystal's structure and ground state.", "Learned potentials relaxed some other structures of this formula and put them higher, and DFT didn't calculate them, so one may still be lower."]}, "run_times": {"this_property": ["r²SCAN single point, 2 runs (10 atoms): 9 s (36 k-points) and 12 s (243 k-points) on 4 vCPUs (AMD EPYC).", "r²SCAN single point with band energies, 5 runs (10 atoms, 36 k-points): from 8 s (bands at 7 k-points) to 15 s (bands at 41 k-points) on 4 vCPUs (AMD EPYC), summing to 51 s.", "r²SCAN+SOC single point with band energies, 4 runs (10 atoms, 36 k-points): from 14 s (bands at 48 k-points) to 25 s (bands at 126 k-points) on 16 vCPUs (AMD EPYC), summing to 76 s.", "r²SCAN+SOC single point with band energies (10 atoms, 36 k-points, bands at 101 k-points): 2.7 min on 4 vCPUs (Intel Xeon).", "BoltzTraP2, band interpolation and Boltzmann transport, 3 runs (10 atoms, 8 bands): from 21 s (351 irreducible k-points) to 35 s (276 irreducible k-points) on 4 vCPUs (AMD EPYC), summing to 88 s.", "Together these used 42 vCPU-minutes."]}}